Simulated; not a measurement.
{"formula": "Y3Ag2Al7", "space_group": "R-3m", "property": "surface energy and work function", "of": {"face": "(0 1 -1 2)", "termination": "AgAl2, with Y at 0.22 Å beneath it as cut"}, "method": {"name": "r²SCAN on a slab", "program": "dft", "known_error": "In our r²SCAN tests, work functions were 0.2 eV too low on average and up to 0.7 (37 faces of 16 crystals), and five elements' mean surface energies within 21% of measurement; compounds' are untested."}, "notes": ["The surface stress is rough: in our test on one face of a metal, it went from 0.8 to 1.9 N/m with the mesh and the thickness.", "The cut breaks 23.3 Y–Al (3.17 to 3.53 Å), 7.8 Ag–Al (2.73 Å), 7.8 Al–Al (2.71 Å), 3.9 Ag–Ag (3.20 Å), 3.9 Y–Ag (3.20 Å) and 3.9 Y–Y (3.44 Å) bonds per nm², for the two new faces together.", "The slab is bare and stoichiometric. A learned potential (PET-OMat) chose its cut and starting positions, from which r²SCAN relaxed it. A reconstruction may have been missed, and no other thickness was tried."], "values": {"surface_energy_J_per_m2": 1.3, "work_function_eV": 3.82, "tensile_surface_stress_averaged_over_directions_N_per_m": 2.0, "outer_atoms_move_out_from_slab_middle_A": {"Ag": -0.05, "Al": -0.02}}, "structure": {"cell": {"a": 5.536, "c": 26.249}, "sites": [["Y", "3a", 0, 0, 0], ["Y", "6c", 0, 0, 0.1423], ["Ag", "6c", 0, 0, 0.3356], ["Al", "3b", 0, 0, 0.5], ["Al", "18h", 0.1631, 0.8369, 0.2501]], "relaxed_in": "r²SCAN", "starting_structure": "a calculated one from the Materials Cloud three-dimensional crystals database, as copied in the data set Massive Atomic Diversity", "slab": {"atoms": 36, "thickness_A": 13.5, "surface_cell": {"a": 5.54, "b": 9.32, "gamma": 90.0}}}, "ground_state": {"method": "r²SCAN", "program": "dft", "energy_above_hull_meV_per_atom": 0, "magnetic_order": "none"}, "run_times": {"this_property": ["The learned potential PET-OMat, first guess at the structure, which DFT may not use (12 atoms): 9 s on 4 vCPUs (AMD EPYC).", "The learned potential PET-OMat, screening and relaxations of candidate slabs, 3 runs (at most 112 atoms): from 41 s (1 face) to 3.5 min (12 faces) on 16 vCPUs, summing to 5.2 min.", "r²SCAN relaxation in a fixed cell, 4 runs (cell with vacuum): from 18 s (24 atoms, 49 k-points, 4 steps) to 93 s (72 atoms, 16 k-points, 5 steps) on 16 vCPUs (AMD EPYC), summing to 3.8 min.", "r²SCAN single point, 8 runs: from 16 s (12 atoms, 800 k-points) to 1.7 min (36 atoms, 60 k-points, cell with vacuum) on 16 vCPUs (AMD EPYC), summing to 6.3 min.", "Together these used 4.1 vCPU-hours.", "These runs were for 4 cuts of its faces together."]}}